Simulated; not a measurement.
{"formula": "Ra2ScNbO6", "space_group": "Fm-3m", "property": "refractive index and optical absorption", "method": {"name": "r²SCAN by independent particles, moved to HSE06's gap, without excitons, local fields, phonons or spin–orbit coupling", "program": "dft", "known_error": "In our tests on 54 crystals with direct gaps over 1.2 eV, it missed the refractive index measured below the gap by 3% on average, while Abbe numbers were about a quarter too high, and absorption near the edge was often only half the measured."}, "notes": ["The onsets share the error of HSE06's gap. In our tests on 35 oxides of early transition metals to which it gave over 4 eV, HSE06's gap was always wider than the measured one, mostly an edge of absorption, by 1.0 eV on average.", "Coordinates of k are in the reciprocal axes of the conventional cell.", "The remaining notes are on the crystal's structure and ground state.", "Nearly all the compounds of Ra from which the hull is built are copies of like elements' compounds, so a missing competing phase is likelier than usual.", "In a wide-gap oxide of Ti, V, Nb, Ta, Mo or W, the gap in r²SCAN is typically 0 to 15% below the measured edge of absorption, by our tests."], "caution": "Some of these results are doubtful; see the notes after them.", "structure": {"cell": {"a": 8.335}, "sites": [["Ra", "8c", 0.25, 0.25, 0.25], ["Sc", "4a", 0, 0, 0], ["Nb", "4b", 0.5, 0.5, 0.5], ["O", "24e", 0.2582, 0, 0]], "relaxed_in": "r²SCAN", "starting_structure": "a guess, made by putting other elements into another crystal's structure, with its cell estimated from like compounds, by learned potentials and a fit to DFT's volumes"}, "values": {"refractive_index_at_long_wavelengths": 2.13, "electronic_permittivity": 4.56, "refractive_index_at_589_nm": 2.19, "abbe_number": 28, "onset_of_direct_absorption_at_1_per_μm_eV": 4.36, "onset_above_band_gap_eV": 0.11, "onset_of_direct_absorption_at_10_per_μm_eV": 4.7, "direct_absorption_at_589_nm_per_μm": 0, "efficiency_of_an_ideal_solar_cell_0.5_μm_thick_by_direct_absorption_percent": 0.0}, "ground_state": {"method": "r²SCAN", "program": "dft", "energy_above_hull_meV_per_atom": 0, "magnetic_order": "none"}, "notes_on_the_results": {"notes": ["Every transition is moved up by 1.02 eV, which makes the least direct gap 4.25 eV, as in HSE06. That is also its band gap.", "The transition across r²SCAN's least direct gap, at a point near k = (0.38, 0, 0), is forbidden or nearly so: its Kane energy 2|p|²/m is under 0.01 eV. The first transition at that point whose mean Kane energy is 1 eV or more lies 1.18 eV higher.", "Up to 11 eV, the mean ε₂, smoothed by 0.1 eV, has peaks of 6.4 at 6.1 eV, 4.9 at 7.1 eV and 5.4 at 10.0 eV.", "Spin–orbit coupling, which is left out, narrows the least direct gap by 0.06 eV, and may move the onsets by as much."]}, "run_times": {"this_property": ["HSE06 single point with band energies (10 atoms, 4×4×4 k-mesh, bands at 2 k-points): 16 s on 16 vCPUs (Intel Xeon).", "r²SCAN single point with independent-particle optics, 2 runs (10 atoms, 5×5×5 k-mesh): 15 s (1 k-point for the optics, 37 empty bands) and 90 s (52 empty bands, k·p interpolation between the k-points) on 4 vCPUs (Intel Xeon).", "Together these used 11 vCPU-minutes."]}}